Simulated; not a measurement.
{"formula": "NaMn2InCl6", "space_group": "C2/c", "property": "magnetic ground state among collinear orders", "method": {"name": "r²SCAN+U+rVV10 (U = 1.7 eV on Mn)", "program": "dft", "known_error": "On oxides and halides with a U in our tests, it told rightly whether a magnet has a net moment or is an antiferromagnet in 158 of 184, missed measured ordered moments by 0.3 μB on average, and gave an order to 10 of 11 that really have none. Its competing phases and elements may have used any of our builds. Put on one zero, their energies agreed within 0.13 meV per atom in nine of ten, but about one magnetic run in fifty ended in another state."}, "notes": ["The moments are spins alone, and a site's is that within a sphere whose radius is about 0.4 of its atom's shortest bond.", "In our tests on five chlorides and bromides, the gap in r²SCAN with a U was up to 1.5 eV too narrow."], "caution": "Some of these results are doubtful; see the notes after them.", "values": {"magnetic_order": "antiferromagnetic", "kind_of_order_is_decided_in_this_method": true, "net_moment_μB_per_formula_unit": 0.0, "site_moments_μB": {"Mn": [4.39, -4.39]}, "list_of_orders": [{"order": "the ground state's order (spins opposed in all of the Mn–Mn pairs at 3.64 Å, none at 4.58 Å and all at 4.75 Å)", "energy_meV_per_magnetic_atom": -14.7}, {"order": "spins opposed in all of the Mn–Mn pairs at 3.64 Å, all at 4.58 Å and all at 4.75 Å", "energy_meV_per_magnetic_atom": -14.4}, {"order": "spins opposed in none of the Mn–Mn pairs at 3.64 Å, none at 4.58 Å and all at 4.75 Å", "energy_meV_per_magnetic_atom": -11.9}, {"order": "spins opposed in none of the Mn–Mn pairs at 3.64 Å, all at 4.58 Å and all at 4.75 Å", "energy_meV_per_magnetic_atom": -11.9}, {"order": "parallel spins", "energy_meV_per_magnetic_atom": 0}]}, "structure": {"cell": {"a": 13.606, "b": 11.359, "c": 6.942, "beta": 99.76}, "sites": [["Na", "4e", 0, 0.1949, 0.25], ["Mn", "8f", 0.1684, 0.1427, 0.8593], ["In", "4e", 0, 0.5495, 0.25], ["Cl", "8f", 0.1034, 0.2705, 0.5914], ["Cl", "8f", 0.1535, 0.3322, 0.0806], ["Cl", "8f", 0.1307, 0.0348, 0.1449]], "relaxed_in": "r²SCAN+U+rVV10 (U = 1.7 eV on Mn)", "starting_structure": "a calculated one from the Alexandria database"}, "ground_state": {"method": "r²SCAN+U+rVV10", "program": "dft", "energy_above_hull_meV_per_atom": 80}, "notes_on_the_results": {"notes": ["By their coarse meshes of k-points, the list's energies can be several meV off.", "The crystal's relaxation moved far from the starting structure.", "Spins are opposed in all of the Mn–Mn pairs at 3.64 Å and in none at 4.58 Å. The spins form alternating (010) layers, 2.4 to 3.2 Å apart. The pairs that Cl bridges at over 140° are Mn–Cl–Mn at 4.75 Å (146°), all opposed.", "This is the lowest state found from 16 collinear starts. The list's distances and energies, per Mn, are from rougher runs with fewer k-points, on the structure relaxed from parallel spins. With the full k-points, and relaxed only where that promised a gain, this state lies 14.7 meV per Mn below parallel spins. Relaxing this order promised next to no gain, so its structure is the one to which the parallel start relaxed. The list leaves out further states, from −9.1 up."]}}